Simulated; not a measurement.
{"formula": "TlSmW2O8", "space_group": "C2/c", "property": "electric field gradients and quadrupole couplings", "method": {"name": "r²SCAN", "program": "our DFT code", "known_error": "In our tests on 74 crystals, 83 quadrupole couplings of various elements lay typically 10% from the measured ones, and within 25% four times in five, though small ones can be far off."}, "notes": ["The gradients are for atoms at rest. Vzz is the tensor's principal value of largest size. A coupling is the size of eQVzz/h, for the isotope's tabulated quadrupole moment Q (Stone, IAEA, INDC(NDS)-0833, 2021). A site's number counts its element's sites in the structure's order.", "Spin–orbit coupling is left out, which can move the gradients at and beside Tl and W. In our tests it moved some heavy elements' by next to nothing, and Bi's in Bi₂Se₃ by over half.", "We haven't compared a gradient at Tl and W with measurement, so the known error doesn't cover it.", "Any hyperfine field from the 4f moments of Sm is left out.", "The remaining notes are on the crystal's structure and ground state.", "Sm is calculated as trivalent, with its 4f electrons held in the core, so their moment and levels are left out. Its PAW file is pslibrary's, regenerated with an added f projector that was set by agreement with VASP.", "Sm's empty 4f level may really lie below the conduction band, and narrow the gap.", "The gap in r²SCAN is usually too narrow, unless a real 4f level lies inside it.", "The ground state's values with spin–orbit coupling are our DFT code's without it, plus the changes that VASP finds in r²SCAN, since our DFT code can't add it with our PAW files that hold 4f electrons in the core."], "caution": "Some of these results are doubtful; see the notes after them.", "values": {"sites": {"Tl": {"Vzz_1e21_V_per_m2": -2.38, "asymmetry": 0.52}, "Sm": {"Vzz_1e21_V_per_m2": null}, "W": {"Vzz_1e21_V_per_m2": 30.7, "asymmetry": 0.83}, "O1": {"Vzz_1e21_V_per_m2": -1.98, "asymmetry": 0.92, "Vzz_axis": "at 86° to its shortest bond (to W)", "isotope": "17O", "quadrupole_coupling_size_MHz": 1.23, "highest_NQR_line_MHz": 0.329}, "O2": {"Vzz_1e21_V_per_m2": -1.82, "asymmetry": 0.63, "Vzz_axis": "at 58° to its shortest bond (to W)", "isotope": "17O", "quadrupole_coupling_size_MHz": 1.13, "highest_NQR_line_MHz": 0.317}, "O3": {"Vzz_1e21_V_per_m2": 2.37, "asymmetry": 0.3, "Vzz_axis": "along c", "isotope": "17O", "quadrupole_coupling_size_MHz": 1.46, "highest_NQR_line_MHz": 0.432}, "O4": {"Vzz_1e21_V_per_m2": -3.05, "asymmetry": 0.5, "Vzz_axis": "at 60° to its shortest bond (to W)", "isotope": "17O", "quadrupole_coupling_size_MHz": 1.89, "highest_NQR_line_MHz": 0.542}}}, "structure": {"cell": {"a": 10.77, "b": 10.604, "c": 7.599, "beta": 130.62}, "sites": [["Tl", "4e", 0, 0.2055, 0.25], ["Sm", "4e", 0, 0.7728, 0.25], ["W", "8f", 0.1944, 0.4991, 0.7334], ["O", "8f", 0.0252, 0.3941, 0.9744], ["O", "8f", 0.1299, 0.0775, 0.6901], ["O", "8f", 0.1885, 0.4285, 0.4402], ["O", "8f", 0.2313, 0.1567, 0.1324]], "relaxed_in": "r²SCAN", "starting_structure": "a measured one from the Crystallography Open Database"}, "ground_state": {"method": "r²SCAN", "program": "our DFT code", "energy_above_hull_meV_per_atom": 0, "magnetic_order_without_4f_moments": "none"}, "notes_on_the_results": {"notes": ["In 10²¹ V/m², Vzz comes out as +10.0 (asymmetry 0.48) at Sm. That isn't given as a value, since the 4f electrons are frozen as a round shell, which leaves out their own gradient.", "By Löwdin's projections, O1's p orbital along the axis of Vzz holds 1.70 electrons, and the two across it 1.64 each on average; O3's p orbital along the axis of Vzz holds 1.58 electrons, and the two across it 1.63 each on average; O4's p orbital along the axis of Vzz holds 1.69 electrons, and the two across it 1.60 each on average. These counts move charge from anions to cations, so they compare only between sites with like neighbours, and to about 0.03 electron. In our tests an imbalance of under 0.2 electron followed the gradient poorly.", "Where the asymmetry is near 1, Vzz's sign and axis say little."]}, "run_times": {"this_property": ["Our DFT code, r²SCAN single point with electric field gradients (24 atoms, 5×5×5 k-mesh): 12 s on 16 vCPUs (AMD EPYC).", "Our DFT code, r²SCAN single point (24 atoms, 5×5×5 k-mesh): 17 s on 16 vCPUs (AMD EPYC).", "Together these used 7.7 vCPU-minutes."]}}